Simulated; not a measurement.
{"formula": "GaN", "crystal": "GaN", "space_group": "P6_3mc", "property": "how much a point defect lowers the lattice thermal conductivity", "of": {"defect": "Li on Ga's site", "site": "2b (0.3333, 0.6667, 0)", "charge": 0, "unpaired_electrons": 2, "guest's_distance_from_that_site_in_r²SCAN_Å": 0.07, "masses_amu": {"Li": 6.9, "Ga": 69.7}, "1e20_per_cm3_as_percent_of_the_atoms": 0.11}, "series": ["Defects on Ga's site in GaN, at a charge of 0, as scatterers of heat", "Li on Ga's site in GaN, at each charge, as a scatterer of heat", "Li on Ga's site in different crystals, at a charge of 0, as a scatterer of heat"], "method": {"programs": "VASP 6.6.1 for the forces, phono3py 4.13 for three-phonon scattering and the Boltzmann equation, FourPhonon 1.3 for four-phonon scattering, and our own scripts for the sum over the three lowest branches, isotope scattering (by Tamura's formula), relaxations, force constants and T-matrix", "steps": ["The defect's spin and starting structure were taken from a separate search of ours in VASP, among several structures.", "It was relaxed in r²SCAN in supercells of 72 and 192 sites, and from r²SCAN's structure in HSE06 and in PBEsol in 72, each at that method's own lattice constants, with its spin held. Since one k-point can distort a defect in the small supercell, r²SCAN relaxed it there with 3 symmetric ones, and the force that one alone then leaves was taken out of the other two methods' relaxations. Its distances and stretching constants are given for the large supercell in r²SCAN, and for the small one in the other two. ", "In each of those, force constants were calculated for the guest and its first neighbours, and for any far-moved or spin-bearing atoms and their neighbours, by moves of ±0.02 Å, with symmetry used for equivalent atoms. In r²SCAN's small supercell that was done for the nearest 18 atoms, out to about the second neighbours, and every method takes the outer ones' part from there. HSE06 and PBEsol take the change from the small supercell to the large one from r²SCAN. Further out, to about 9 Å, the change in the force constants comes from the defect's strain and the pure crystal's third-order constants.", "Each phonon's rate of scattering is the T-matrix's, which holds to all orders for one defect in an endless crystal (after Mingo and others, 2010). It's averaged over the defect's orientations, multiplied by the concentration, and added to the phonon's other rates. A rate that is given for a frequency is a weighted mean over the phonons within about 12% of it, each scaled to it as the fourth power (or within about 20% and as the square, for the pure crystal's). So near a sharp resonance it can be far from the rate at that very frequency. Mass and bonds interfere, so their separate parts don't add up to the whole. A resonance here is a frequency at which one scattering channel's phase shift rises through an odd multiple of π/2, where that channel scatters as strongly as it can. It may be sharp or very broad, and is counted only if the shift goes on by at least 0.1π before it falls back. The shifts are found with the crystal's spectrum smoothed over about 0.2% of its highest frequency, so a resonance that needs a sharper feature of that spectrum, such as a flat band's edge, isn't counted. In 200 tests on coarser grids of frequencies and wavevectors, 96% gave the same result within 3%. In the others the lowest resonance moved by up to 60%, or was found on only one grid.", "The pure crystal was relaxed in each method, at 0 K and with no thermal expansion. HSE06's was relaxed in r²SCAN with the hybrid's change in the forces and stress added, as found in a supercell of 72 atoms.", "Its harmonic force constants come from moving each atom by ±0.02 Å, in r²SCAN in a supercell of 192 atoms. HSE06's and PBEsol's are those, plus the method's own difference from r²SCAN in 72 atoms. Each supercell has one k-point, away from Γ, and a cutoff of 420 eV. The dipoles' long-range part has VASP's Born charges in PBEsol, and the electronic permittivity in r²SCAN from our DFT code. It's multiplied by 1.05 in HSE06 and 0.91 in PBEsol, as fitted to their distant force constants.", "Its third- and fourth-order constants were fitted to the forces in small, randomly shaken supercells, in r²SCAN and in PBEsol. HSE06 has no fit of its own. It takes r²SCAN's, with the third order multiplied by 0.99, the ratio of the two methods' cubic forces in one shaken supercell.", "The conductivity is the lattice's alone, with three-phonon, four-phonon and natural isotope scattering, and is a mean over directions unless one is named. Relaxation times were summed over a mesh of 10,935 wavevectors, except in the three lowest branches, which our own script summed over 6,000 distinct ones that crowd towards Γ. There the three- and four-phonon rates are interpolated, with the three-phonon ones near Γ calculated on meshes two and four times as fine. For longer waves than were calculated, both are taken to fall as the square of the frequency. What the full solution of the Boltzmann equation adds to the relaxation times' result was taken from a mesh of 2,025 wavevectors, and the tunnelling between branches was added."], "known_error": "This method missed our pass mark against measurements at 300 K. For 11 impurities that give few free carriers, r²SCAN's added thermal resistivity is typically off by a factor of 1.6, either way, where the mark was 1.5. The worst three are off by 2.5 to 3, and the conductivity itself typically by 22%. Of 21 pairs of their samples that differ clearly, 15 are in the right order. A twelfth impurity gave no result. The change in the force constants is cut off beyond the nearest atoms, in every method alike. Against r²SCAN's own forces for a frozen sound wave, on ten dopants, that put the bonds' part of the scattering off by about 10% in the middle of the acoustic band, and by a typical factor of 1.5 (2.7 at worst) at the lowest frequencies tested, either way. Against published calculations of 12 defects, r²SCAN's added resistivity is within 40% for nine. For three shallow dopants it's about two to four times smaller than theirs, which we haven't explained."}, "results": {"r²SCAN": {"mean_conductivity_at_300_K_W_per_m_K": {"pure": 236, "1e17 per cm³": 236, "1e18 per cm³": 229, "1e19 per cm³": 188, "1e20 per cm³": 91.7, "1e21 per cm³": 27.9}, "defects_per_cm3_that_lower_it_by": {"a tenth": 3.8e+18, "half": 5.4e+19}, "with_1e20_defects_per_cm3": {"fall_at_300_K_percent": 61, "added_thermal_resistivity_at_300_K_m_K_per_kW": 6.7, "conductivity_at_300_K_with_part_of_the_scattering_W_per_m_K": {"the change of mass alone": 160, "the change of the bonds alone": 80.6}, "other_conductivities_W_per_m_K": {"across c, at 300 K": {"pure": 234, "with_defects": 91.2}, "along c, at 300 K": {"pure": 241, "with_defects": 92.8}, "at 200 K": {"pure": 388, "with_defects": 124}, "at 400 K": {"pure": 169, "with_defects": 74.2}, "at 600 K": {"pure": 106, "with_defects": 55.0}, "with boundaries that limit free paths to 20 nm, at 300 K": {"pure": 21.3, "with_defects": 15.0}, "with boundaries that limit free paths to 100 nm, at 300 K": {"pure": 61.5, "with_defects": 29.6}, "with boundaries that limit free paths to 1000 nm, at 300 K": {"pure": 147, "with_defects": 52.6}}, "below_which_half_of_the_heat_is_carried_by_relaxation_times_at_300_K": {"frequency_THz": {"pure": 3.5}, "free_path_nm": {"pure": 350}}, "mean_scattering_rates_of_phonons_at_300_K_per_ns": {"1 THz": {"by_the_defects": 0.31, "by_their_mass_alone": 0.035, "by_their_bonds_alone": 0.3, "in_the_pure_crystal": 1.3}, "1.5 THz": {"by_the_defects": 1.4, "by_their_mass_alone": 0.17, "by_their_bonds_alone": 1.6, "in_the_pure_crystal": 2.2}, "2 THz": {"by_the_defects": 4.3, "by_their_mass_alone": 0.51, "by_their_bonds_alone": 6.1, "in_the_pure_crystal": 3.9}, "3 THz": {"by_the_defects": 20, "by_their_mass_alone": 2.3, "by_their_bonds_alone": 120, "in_the_pure_crystal": 12}, "4 THz": {"by_the_defects": 77, "by_their_mass_alone": 7.1, "by_their_bonds_alone": 88, "in_the_pure_crystal": 30}, "6 THz": {"by_the_defects": 81, "by_their_mass_alone": 45, "by_their_bonds_alone": 73, "in_the_pure_crystal": 27}}}, "lowest_resonance": {"frequency_THz": 4.1}, "the_guest's_neighbours": [{"to": "1 N", "distance_Å": 1.99, "stretching_constant_eV_per_Å2": 1.7}, {"to": "1 N", "distance_Å": 2.0, "stretching_constant_eV_per_Å2": 1.1}, {"to": "2 N", "distance_Å": 2.13, "stretching_constant_eV_per_Å2": 0.5}], "Ga's_neighbours_in_the_pure_crystal": [{"to": "4 N", "distance_Å": 1.95, "stretching_constant_eV_per_Å2": 8.2}], "principal_stiffnesses_against_moving_that_atom_alone_eV_per_Å2": {"Li": [2.7, 3.2, 4.4], "Ga in the pure crystal": [18.7, 19.2, 19.2]}}, "HSE06": {"mean_conductivity_at_300_K_W_per_m_K": {"pure": 234, "1e17 per cm³": 234, "1e18 per cm³": 228, "1e19 per cm³": 186, "1e20 per cm³": 88.0, "1e21 per cm³": 26.3}, "defects_per_cm3_that_lower_it_by": {"a tenth": 3.9e+18, "half": 5.1e+19}, "with_1e20_defects_per_cm3": {"fall_at_300_K_percent": 62, "added_thermal_resistivity_at_300_K_m_K_per_kW": 7.1, "conductivity_at_300_K_with_part_of_the_scattering_W_per_m_K": {"the change of mass alone": 163, "the change of the bonds alone": 76.9}, "other_conductivities_W_per_m_K": {"across c, at 300 K": {"pure": 235, "with_defects": 85.6}, "along c, at 300 K": {"pure": 234, "with_defects": 92.9}, "at 200 K": {"pure": 390, "with_defects": 118}, "at 400 K": {"pure": 167, "with_defects": 71.9}, "at 600 K": {"pure": 104, "with_defects": 53.7}, "with boundaries that limit free paths to 20 nm, at 300 K": {"pure": 21.5, "with_defects": 15.0}, "with boundaries that limit free paths to 100 nm, at 300 K": {"pure": 60.9, "with_defects": 29.0}, "with boundaries that limit free paths to 1000 nm, at 300 K": {"pure": 144, "with_defects": 49.8}}, "below_which_half_of_the_heat_is_carried_by_relaxation_times_at_300_K": {"frequency_THz": {"pure": 3.4}, "free_path_nm": {"pure": 370}}, "mean_scattering_rates_of_phonons_at_300_K_per_ns": {"1 THz": {"by_the_defects": 0.39, "by_their_mass_alone": 0.033, "by_their_bonds_alone": 0.38, "in_the_pure_crystal": 1.2}, "1.5 THz": {"by_the_defects": 1.9, "by_their_mass_alone": 0.16, "by_their_bonds_alone": 2.1, "in_the_pure_crystal": 2.1}, "2 THz": {"by_the_defects": 5.8, "by_their_mass_alone": 0.49, "in_the_pure_crystal": 3.9}, "3 THz": {"by_the_defects": 28, "by_their_mass_alone": 2.2, "by_their_bonds_alone": 93, "in_the_pure_crystal": 12}, "4 THz": {"by_the_defects": 88, "by_their_mass_alone": 6.6, "by_their_bonds_alone": 110, "in_the_pure_crystal": 30}, "6 THz": {"by_the_defects": 79, "by_their_mass_alone": 42, "by_their_bonds_alone": 80, "in_the_pure_crystal": 29}}}, "lowest_resonance": "none up to 8 THz, below which over 90% of the pure crystal's heat is carried", "the_guest's_neighbours": [{"to": "1 N", "distance_Å": 1.92, "stretching_constant_eV_per_Å2": 3.8}, {"to": "1 N", "distance_Å": 1.94, "stretching_constant_eV_per_Å2": 3.0}, {"to": "1 N", "distance_Å": 2.21, "stretching_constant_eV_per_Å2": 0.3}, {"to": "1 N", "distance_Å": 2.29, "stretching_constant_eV_per_Å2": 0.0}], "Ga's_neighbours_in_the_pure_crystal": [{"to": "3 N", "distance_Å": 1.94, "stretching_constant_eV_per_Å2": 8.1}, {"to": "1 N", "distance_Å": 1.95, "stretching_constant_eV_per_Å2": 7.6}], "principal_stiffnesses_against_moving_that_atom_alone_eV_per_Å2": {"Li": [2.4, 4.1, 7.0], "Ga in the pure crystal": [18.4, 19.4, 19.4]}}, "PBEsol": {"no_result": "By the symmetry of its structure in PBEsol, some of the guest's principal stiffnesses should be equal, but they came out 34% apart. So the force constants that PBEsol takes from r²SCAN don't fit that structure, and no values are given."}}, "structure": {"host": {"cell_in_Å": {"r²SCAN": {"a": 3.189, "c": 5.193}, "HSE06": {"a": 3.184, "c": 5.18}, "PBEsol": {"a": 3.181, "c": 5.182}}, "sites_in_r²SCAN": [["Ga", "2b", 0.3333, 0.6667, 0.0], ["N", "2b", 0.3333, 0.6667, 0.3768]], "starting_structure": "a calculated one from the Materials Project"}, "the_guest's_place_in_r²SCAN_as_fractions_of_the_cell": [0.346, 0.655, 0.005], "nearby_atoms_in_r²SCAN_in_Å_from_the_guest_with_x_along_a_and_y_in_the_plane_of_a_and_b": [["Li", 0.0, 0.0, 0.0], ["N", 1.61, -0.93, -0.7], ["N", -0.07, 0.04, 2.0], ["N", -0.06, 2.01, -0.71], ["N", -1.77, -0.95, -0.71], ["Ga", 1.51, -0.88, 2.55], ["Ga", 1.53, -2.71, -0.03], ["Ga", 3.11, 0.03, -0.03], ["Ga", 1.55, -0.9, -2.6], ["Ga", -0.07, 1.86, 2.57], ["Ga", -1.64, -0.88, 2.57], ["Ga", 1.55, 2.79, -0.01], ["Ga", -1.64, -2.74, -0.01], ["Ga", -0.06, 1.87, -2.63], ["Ga", -1.65, -0.89, -2.63], ["Ga", -1.66, 2.79, -0.01], ["Ga", -3.25, 0.05, -0.01], ["N", -0.05, 0.03, -3.26]]}, "notes": {"on all the methods": ["These values are for this defect alone, spread at random, with no clusters or precipitates. The higher concentrations may be far more than the crystal can dissolve.", "Scattering by the defect's spin, or by its hopping between equivalent distortions, is left out.", "Spin–orbit coupling is left out.", "In r²SCAN, the added resistivity at 1e20 per cm³ changes by 1.7% without the finest mesh of wavevectors, by relaxation times, and by 17% if the second neighbours' own force constants come from the strain alone. So the change in the bonds reaches far, and some of it probably lies beyond the atoms that were moved.", "In the small supercell, one k-point leaves a force of up to 0.16 eV/Å in r²SCAN on the structure that was relaxed with several. So the defect feels its periodic images strongly there, and the other methods' differences from r²SCAN are less sure.", "The pure crystal's own force constants and scattering rates were calculated once beforehand, in 599 core-hours, which the runs below leave out."], "on r²SCAN": ["Its highest filled level lies only 0.19 eV below the lowest empty one of that spin. The force constants are sensitive to that gap, and phonons may also scatter by exciting the electrons, which is left out.", "Left free, it lost some of the symmetry of r²SCAN's structure in the small supercell, but gained only 4 meV by that. The single k-point lacks that symmetry too and is the likely cause, so it was relaxed again with the symmetry held, and that is the structure used."]}, "run_times": ["r²SCAN relaxation in VASP, 12 runs (72 to 192 atoms): 393 to 7,404 s each on 32 vCPUs (AMD EPYC, Intel Xeon).", "r²SCAN relaxation in VASP, 3 runs (72 atoms): 322 to 428 s each on 16 vCPUs (AMD EPYC).", "r²SCAN force constants in VASP, 12 runs (72 atoms): 1,142 to 2,258 s each on 16 vCPUs (AMD EPYC, Intel Xeon).", "the change in the force constants, and the supercell's stability, 5 runs: 1 to 3 s each on 4 vCPUs (AMD EPYC, Intel Xeon).", "r²SCAN force constants in VASP, 8 runs (192 atoms): 7,018 to 12,940 s each on 32 vCPUs (AMD EPYC, Intel Xeon).", "the T-matrix, and the Boltzmann equation in phono3py, 3 runs: 175 to 271 s each on 16 vCPUs (AMD EPYC, Intel Xeon).", "the scattering's phase shifts, for any resonances, 3 runs: 60 to 100 s each on 16 vCPUs (AMD EPYC, Intel Xeon).", "HSE06 relaxation in VASP, 7 runs (72 atoms): 1,129 to 3,097 s each on 32 vCPUs (AMD EPYC, Intel Xeon).", "HSE06 single point, with the orbitals' phases, in VASP (72 atoms): 765 s on 32 vCPUs (AMD EPYC).", "HSE06 force constants in VASP, 11 runs (72 atoms): 2,178 to 4,712 s each on 32 vCPUs (AMD EPYC, Intel Xeon).", "PBEsol relaxation in VASP, 2 runs (72 atoms): 448 to 1,886 s each on 16 vCPUs (AMD EPYC).", "PBEsol force constants in VASP (72 atoms): 2,708 s on 16 vCPUs (Intel Xeon)."]}